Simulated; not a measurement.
{"formula": "ZrSe3", "space_group": "P2_1/m", "property": "point defect", "of": {"defect": "F on Se's site", "site": ["Se", "2e", 0.737, 0.25, 0.4456]}, "method": {"name": "HSE06 supercell at one k-point, with the atoms held where r²SCAN+rVV10 left them after a search in PBEsol, and corrected for its size", "program": "VASP 6.6.1, with our DFT code for the band gap and the permittivities, and pydefect 0.10.1 for the correction", "known_error": "Twenty donors' levels were 0.13 eV from measured ones on average, but the eight deeper than 0.1 eV were 0.3 off and the worst 1.2."}, "notes": ["Charges from +1 to −3 were calculated, in a supercell of 48 atoms whose images lie 10.3 Å apart. There, at one mean-value k-point, away from Γ, VASP relaxed 19 defect structures with PBEsol, and then, with r²SCAN+rVV10, the best at each charge that the defect held. A relaxation stops, often at its first step in the second functional, once it is predicted to gain under 4 meV more in the first or 8 meV in the second, and that gain is counted. One that runs out of steps may have up to 50 meV left. The size correction (after Kumagai and Oba) uses a static permittivity of 6.9 to 17.4 by axis. Of three sites it is on the one that is lowest at a charge of +1, by 0.68 and 0.71 eV in PBEsol. Its other charges were started only there, and on another site its levels may differ.", "A DX centre isn't ruled out, since the search has missed that deep state of charge −1 in other such donors. Only the nearest neighbours are listed, so longer bonds may be left out.", "A shallow level's depth isn't the hybrid's own, since the model takes its mass and permittivity from the study in r²SCAN."], "caution": "The crystal's structure or ground state is in some doubt; see the notes after the results.", "values": {"host_band_gap_eV": 1.04, "stable_charges": [1, 0], "further_charges_may_be_stable": true, "transition_levels": [{"charges": "+1/0", "above_valence_band_eV": 1.0, "below_conduction_band_eV": 0.04, "kind": "shallow donor"}]}, "structure": {"cell": {"a": 5.438, "b": 3.762, "c": 9.494, "beta": 97.56}, "sites": [["Zr", "2e", 0.2144, 0.25, 0.3435], ["Se", "2e", 0.0446, 0.25, 0.8267], ["Se", "2e", 0.6141, 0.25, 0.8326], ["Se", "2e", 0.737, 0.25, 0.4456]], "relaxed_in": "r²SCAN+rVV10", "starting_structure": "a measured one from the Crystallography Open Database"}, "ground_state": {"method": "r²SCAN+rVV10", "program": "our DFT code", "energy_above_hull_meV_per_atom": 0, "magnetic_order": "none"}, "notes_on_the_results": {"notes": ["VASP then ran HSE06 on three of the defect's structures and on the perfect cell, with the atoms held. Those are the states that were stable in r²SCAN or might become so, and the hybrid hasn't tested any other charge. The valence-band top is the perfect cell's highest level, moved by r²SCAN's step from its k-point to the true top, and the gap of 1.0 eV is HSE06's by our DFT code.", "As the Fermi level rises through the gap, the defect's charge goes from +1 to 0. (+1/0) is shallow: no deeper state of its electron was found, and a hydrogen-like model with a calculated band mass of 0.42 free-electron masses binds it by roughly 0.042 eV. No negative state was found to be stable in the gap (though the crossing (+1/−1) lies only 0.38 eV inside the conduction band).", "Counting from the valence-band top, the study from r²SCAN+rVV10's energies, in the same gap, has (+1/0) shallow, about 0.042 eV from the conduction-band bottom by a hydrogen-like model.", "At a charge of +1, it has 2 Zr at 2.22 Å, where Se had 4 Zr at 2.73 to 2.89 Å, and lies 0.7 Å off the site.", "The remaining notes are on the crystal's structure and ground state.", "At its size, the gap in r²SCAN+rVV10 is typically 20 to 40% too narrow, by our tests, and can be under half the real one."]}, "run_times": {"this_property": ["Our DFT code, r²SCAN single point, 2 runs (8 atoms): 15 s (48 k-points) and 20 s (210 k-points) on 4 vCPUs (Intel Xeon).", "Our DFT code, r²SCAN single point with band energies (8 atoms, 120 k-points, bands at 191 k-points): 21 s on 16 vCPUs (Intel Xeon).", "Our DFT code, r²SCAN single point with band energies, 4 runs (8 atoms, 120 k-points): from 7 s (bands at 4 k-points) to 17 s (bands at 29 k-points) on 4 vCPUs, summing to 49 s.", "Our DFT code, HSE06 single point with band energies (8 atoms, 80 k-points, bands at 4 k-points): 56 s on 16 vCPUs (AMD EPYC).", "Our DFT code, r²SCAN DFPT Γ-point phonons, permittivity and Born charges with their ground state (8 atoms, 120 k-points, 480-point k-mesh for the density and further k-points of its own for the field's response): 7.6 min on 16 vCPUs (Intel Xeon).", "pydefect, finite-size charge corrections, 21 runs: 2 to 3 s each on 4 vCPUs (AMD EPYC), summing to 54 s.", "Its runs, timed or not, include those on the perfect crystal, and the semilocal search for the defect's structures."]}}